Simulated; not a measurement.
{"formula": "YTi2Si2", "space_group": "I4/mmm", "property": "electric field gradients and quadrupole couplings", "method": {"name": "r²SCAN", "program": "dft", "known_error": "In our tests on 74 crystals, none a known magnet or with a U, 83 quadrupole couplings lay typically 10% from the measured ones, but small ones can be far off, and in four salts with nearly degenerate d orbitals Fe's Mössbauer splittings were mostly 1.6 to 3 times too large."}, "notes": ["The gradients are for atoms at rest. Vzz is the tensor's principal value of largest size. A coupling is the size of eQVzz/h, for the isotope's tabulated quadrupole moment Q (Stone, IAEA, INDC(NDS)-0833, 2021).", "The remaining notes are on the crystal's structure and ground state.", "r²SCAN can give a metal moments that are too large, or that the real one lacks, and can choose the wrong order."], "caution": "Some of these results are doubtful; see the notes after them.", "values": {"sites": {"Y": {"Vzz_1e21_V_per_m2": -6.4, "asymmetry": 0.11}, "Ti": {"Vzz_1e21_V_per_m2": -0.25, "asymmetry": 0.59, "Vzz_axis": "at 75° to its shortest bond (to Si)", "isotope": "49Ti", "quadrupole_coupling_size_MHz": 1.52, "highest_NQR_line_MHz": 0.315}, "Si": {"Vzz_1e21_V_per_m2": 1.85, "asymmetry": 0.11}}}, "structure": {"cell": {"a": 4.017, "c": 11.485}, "sites": [["Y", "2a", 0, 0, 0], ["Ti", "4d", 0, 0.5, 0.25], ["Si", "4e", 0, 0, 0.3958]], "relaxed_in": "r²SCAN", "starting_structure": "a calculated one from the Open Quantum Materials Database"}, "ground_state": {"method": "r²SCAN", "program": "dft", "energy_above_hull_meV_per_atom": 52, "magnetic_order": "antiferromagnetic"}, "notes_on_the_results": {"notes": ["At Y and Si, a coarser mesh of k-points may change the gradient by up to a quarter, or by 0.04 × 10²¹ V/m² where it is small.", "The gradients are those of the magnetic state, whose order, uneven filling of the orbitals or slight distortion can give a site a gradient or an asymmetry that the structure's symmetry forbids. Where it makes a site's atoms differ, the largest is given. Vzz runs from −6.40 to −5.66 at Y and from +1.62 to +1.85 at Si. An NQR line leaves out the hyperfine field of that order, which would split it.", "The remaining notes are on the crystal's structure and ground state.", "In its magnetic order, a distortion strains the crystal by up to 0.3% and shifts atoms by up to 0.02 Å, which is averaged out in the structure that is given."]}, "run_times": {"this_property": ["r²SCAN single point with electric field gradients, 2 runs (20 atoms, spin-polarised): 28 s (288 k-points) and 52 s (576 k-points) on 16 vCPUs (AMD EPYC)."]}}